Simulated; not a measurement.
{"formula": "LaYO3", "space_group": "C2", "property": "electronic permittivity and Born charges", "method": {"name": "HSE06 perturbation theory, with the ions held, on the structure from r²SCAN", "program": "dft", "known_error": "In our tests of HSE06 on 19 crystals without moments, the electronic permittivity was typically 2% from the measured one, and at worst 35% too low."}, "notes": ["The indices and the reflectance, at normal incidence, hold well below the gap and above the vibrations, and the polarisability is by Clausius and Mossotti's relation. A single permittivity is a mean over directions, and the single index and the reflectance follow from the mean electronic permittivity. The principal indices are listed lowest first, and the birefringence is their spread.", "Tensors have x along a and y in the plane of a and b, and a Born tensor is that of the atom at its site's listed position, with a row for each direction of the field. An element's sites are numbered in the structure's order.", "The structure's stability wasn't tested in HSE06.", "The remaining notes are on the crystal's structure and ground state.", "The gap in r²SCAN is typically 20 to 30% too narrow, by our tests."], "caution": "The crystal's structure or ground state is in some doubt; see the notes after the results.", "structure": {"cell": {"a": 15.567, "b": 10.954, "c": 11.018, "beta": 134.92}, "sites": [["La", "2a", 0, 0, 0], ["La", "2a", 0, 0.4953, 0], ["La", "4c", 0.0269, 0.7777, 0.7741], ["La", "4c", 0.0336, 0.278, 0.2872], ["La", "4c", 0.2481, 0.0284, 0.9665], ["Y", "2b", 0, 0.0614, 0.5], ["Y", "2b", 0, 0.559, 0.5], ["Y", "4c", 0.2437, 0.7788, 0.7382], ["Y", "4c", 0.2484, 0.2778, 0.7458], ["Y", "4c", 0.2487, 0.5279, 0.5343], ["O", "4c", 0.1081, 0.9092, 0.6978], ["O", "4c", 0.1137, 0.411, 0.5221], ["O", "4c", 0.1156, 0.6517, 0.0206], ["O", "4c", 0.1182, 0.1801, 0.7449], ["O", "4c", 0.1216, 0.1498, 0.2201], ["O", "4c", 0.122, 0.6713, 0.4853], ["O", "4c", 0.1276, 0.3681, 0.995], ["O", "4c", 0.1301, 0.8788, 0.2712], ["O", "4c", 0.1473, 0.6387, 0.769], ["O", "4c", 0.1534, 0.1329, 0.5233], ["O", "4c", 0.1536, 0.9119, 0.0278], ["O", "4c", 0.1591, 0.4181, 0.2934]], "relaxed_in": "r²SCAN", "starting_structure": "a guess, made by putting other elements into another crystal's structure, and relaxing or resizing it with learned potentials"}, "values": {"electronic_permittivity": 3.66, "refractive_index": 1.91, "principal_refractive_indices": [1.912, 1.913, 1.916], "birefringence": 0.004, "reflectance_below_the_gap": 0.098, "electronic_polarisability_Å3_per_formula_unit": 9.33, "electronic_permittivity_tensor": [[3.67, 0, 0.01], [0, 3.66, 0], [0.01, 0, 3.66]], "born_charges_e": [{"site": "La1", "mean": 3.92, "tensor": [[3.62, 0, 0.28], [0, 3.79, 0], [0.24, 0, 4.36]]}, {"site": "La2", "mean": 3.9, "tensor": [[4.4, 0, 0.24], [0, 3.81, 0], [0.27, 0, 3.5]]}, {"site": "La3", "mean": 3.9, "tensor": [[3.94, -0.31, -0.15], [-0.29, 3.76, 0.29], [-0.13, 0.34, 4.01]]}, {"site": "La4", "mean": 3.88, "tensor": [[4.01, 0.32, -0.2], [0.3, 3.69, -0.29], [-0.22, -0.28, 3.93]]}, {"site": "La5", "mean": 3.91, "tensor": [[3.83, 0.35, -0.06], [0.35, 4.1, 0.28], [-0.06, 0.21, 3.79]]}, {"site": "Y1", "mean": 3.6, "tensor": [[3.23, 0, 0.2], [0, 3.49, 0], [0.18, 0, 4.07]]}, {"site": "Y2", "mean": 3.6, "tensor": [[4.01, 0, 0.19], [0, 3.47, 0], [0.22, 0, 3.32]]}, {"site": "Y3", "mean": 3.75, "tensor": [[4.2, 0.01, 0.05], [-0.1, 3.75, 0.67], [-0.04, 0.69, 3.3]]}, {"site": "Y4", "mean": 3.75, "tensor": [[3.29, 0.69, -0.02], [0.67, 3.77, -0.09], [0.06, 0.02, 4.21]]}, {"site": "Y5", "mean": 3.59, "tensor": [[3.43, 0.15, 0.04], [0.22, 3.87, 0.26], [0.04, 0.24, 3.47]]}, {"site": "O1", "mean": -2.51, "tensor": [[-2.34, -0.03, 0.01], [-0.04, -2.74, 0.2], [0.04, 0.29, -2.45]]}, {"site": "O2", "mean": -2.47, "tensor": [[-2.33, 0.35, 0.04], [0.28, -2.71, -0.03], [0.02, 0.01, -2.36]]}, {"site": "O3", "mean": -2.58, "tensor": [[-2.54, -0.33, 0.02], [-0.29, -2.85, 0.01], [-0.02, 0.03, -2.36]]}, {"site": "O4", "mean": -2.54, "tensor": [[-2.85, 0.19, -0.25], [0.17, -2.41, 0.17], [-0.2, 0.15, -2.38]]}, {"site": "O5", "mean": -2.54, "tensor": [[-2.39, -0.01, 0], [0, -2.81, -0.37], [0.03, -0.39, -2.43]]}, {"site": "O6", "mean": -2.51, "tensor": [[-2.28, 0.15, -0.21], [0.18, -2.42, 0.25], [-0.26, 0.25, -2.83]]}, {"site": "O7", "mean": -2.56, "tensor": [[-2.44, -0.09, -0.2], [-0.14, -2.42, -0.13], [-0.24, -0.16, -2.81]]}, {"site": "O8", "mean": -2.52, "tensor": [[-2.8, -0.23, -0.25], [-0.21, -2.42, -0.16], [-0.21, -0.1, -2.35]]}, {"site": "O9", "mean": -2.51, "tensor": [[-2.39, -0.06, 0.17], [-0.05, -2.35, 0.22], [0.19, 0.14, -2.8]]}, {"site": "O10", "mean": -2.44, "tensor": [[-2.62, 0.13, 0.2], [0.22, -2.32, 0.02], [0.13, 0.02, -2.37]]}, {"site": "O11", "mean": -2.59, "tensor": [[-2.97, -0.14, 0.22], [-0.18, -2.42, 0.12], [0.2, 0.13, -2.4]]}, {"site": "O12", "mean": -2.5, "tensor": [[-2.38, 0.02, 0.15], [0.03, -2.35, -0.18], [0.22, -0.12, -2.77]]}]}, "ground_state": {"method": "r²SCAN", "program": "dft", "energy_above_hull_meV_per_atom": 29, "magnetic_order": "none"}, "notes_on_the_results": {"notes": ["The remaining notes are on the crystal's structure and ground state.", "Another structure of this formula, one from the Materials Project in space group Pnma, lies 13 meV per atom below the crystal."]}, "run_times": {"this_property": ["HSE06 single point (40 atoms, 4 k-points): 27 s on 16 vCPUs (AMD EPYC).", "HSE06 DFPT permittivity and Born charges with their ground state (40 atoms, 4 k-points, further k-points of its own for the field's response): 2.7 min on 16 vCPUs (AMD EPYC).", "Together these used 51 vCPU-minutes."]}}